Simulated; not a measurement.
{"material": "amorphous SiO₂/largely crystalline HfO₂ with an oxide layer of 50% B and 50% Ra", "family": "dipole layers between amorphous silica and largely crystalline hafnia", "design": {"dopant": "Ra", "codopant": "B", "share": 50}, "added_cations_1e14_per_cm2": {"B": 3.63, "Ra": 3.63}, "method": "Learned potentials made this structure. NEP89 quenched the two films, and PET-MAD relaxed them, and then, with every mass set to 25 u, melted the middle of the stack at 5000 K, held it at 3200 K for 4.5 ps, cooled it to 1400 K in 9 ps and then to 100 K, and relaxed it. r²SCAN at 500 eV (PAW, Γ point, dipole correction) then relaxed it for up to 12 steps, towards 0.12 eV/Å. Atoms tagged 0 stayed where the potentials put them, and those tagged 2 moved as one body. The undoped stacks' and crystalline oxides' values were calculated beforehand in the DFT code, with the same PAW files. A threshold shift is the vacuum step of a blank, which is the same stack with a layer of HfO₂, less this stack's.", "check_against_measurements": "This method missed its check: for six elements, differences between mean shifts were 0.32 V off, where 0.25 was allowed and predicting no change gives 0.44. That supports a large change's direction, and not its size. The other quantities are unchecked. No measured shift was compared for B. No measured shift was compared for Ra.", "limits": "There is no silicon channel, gate metal or fixed charge, and the layer was put at the interface by hand. The potentials have no explicit long-range electrostatics. PET-MAD's energies favour large dipoles more than r²SCAN's do, so it probably exaggerates differences between layers. The slab's free faces can set its gap. The melt's height is fixed by an assumed volume for each oxide, which the added thickness mostly repeats.", "note": "This is one small glass. Its step scatters from glass to glass by 0.6 to 1.2 V, depending on the layer, so only the mean of many is a prediction. A state's shares are as the DFT code divides it among the atoms, and another division would give other shares.", "zero_of_the_shifts": "The blank only adds HfO₂ to HfO₂, which should shift nothing, yet its vacuum step lies 0.26 ± 0.05 V from that of the stack with no layer, for an unknown cause. So the zero of these shifts is unsure by about that much, and those from the blank were mostly more negative than the measured ones.", "threshold_shift_of_all_cells_V": {"mean": -0.933, "standard_error": 0.08, "cells": 128, "mean_from_the_stack_with_no_layer": -0.669}, "r2SCAN": {"vacuum_step_hafnia_less_silica_eV": -0.312, "slab_gap_eV": 3.613, "highest_filled_state_shares": {"O": 0.91, "Si": 0.0, "Hf": 0.01, "B": 0.02, "Ra": 0.06}, "lowest_empty_state_shares": {"O": 0.67, "Si": 0.17, "Hf": 0.06, "B": 0.02, "Ra": 0.08}, "threshold_shift_V": -1.273, "largest_force_left_eV_per_angstrom": 0.112, "dopants": {"B": {"effective_coordination_number": 2.85, "oxygen_bond_angstrom": 1.378, "share_of_its_oxygens_on_Si": 0.09, "share_of_its_oxygens_on_Hf": 0.55}, "Ra": {"effective_coordination_number": 6.09, "oxygen_bond_angstrom": 2.869, "share_of_its_oxygens_on_Si": 0.15, "share_of_its_oxygens_on_Hf": 0.65}}, "Si_O_Si_bridges": 47, "oxygens_on_one_Si": 2, "O_O_bonds": 0}, "structure_from_the_learned_potentials": {"cell_angstrom": [10.5, 10.5, 29.0], "elements": "O O Si O O O O Si O O O Si O O O Si O Si Si O O O O O O O Si O Si Si O O O Si O O Si O Si O Si O O O O Si O O Si O Si O O O O Si O O Si O O Si Si O O Si Si O Si Si O O O Hf O Hf O Hf Hf Hf Hf Hf O O O O O Hf O O O O O O O Hf O Hf O Hf O Hf O O Hf O Hf O Hf O O O Hf O O O O Hf O O O O O Hf O Hf Hf O O O Hf O Hf O O O O Hf O Hf O O O O B Ra O O B O Ra B O O O B Ra O Ra O O O", "tags": "011101100111100111110100110110010101000001100110000011000111101100001101111222121222221211121211222122211122121111222122121211211211111122222121111111111111111111", "positions_angstrom": [[8.967, 6.445, 8.086], [9.57, 10.352, 12.949], [1.422, 3.387, 11.871], [5.043, 6.712, 9.698], [9.405, 0.626, 7.973], [8.697, 9.278, 14.844], [9.245, 4.768, 10.219], [9.169, 3.607, 6.218], [5.308, 5.463, 5.259], [5.608, 3.25, 13.256], [7.663, 8.894, 12.286], [7.665, 7.359, 11.769], [3.789, 7.81, 11.714], [7.286, 8.563, 7.85], [1.901, 3.538, 7.5], [1.459, 0.677, 11.25], [8.414, 0.166, 10.457], [2.034, 4.361, 8.886], [9.594, 10.367, 9.372], [2.981, 9.338, 9.607], [4.008, 9.13, 7.339], [3.622, 4.703, 9.038], [6.119, 5.39, 7.691], [0.86, 5.498, 8.76], [4.631, 10.376, 11.337], [7.216, 1.122, 12.56], [3.455, 10.267, 8.335], [8.73, 6.24, 12.327], [3.39, 9.285, 11.186], [6.698, 5.622, 6.14], [3.082, 10.198, 5.177], [0.446, 0.3, 10.088], [2.336, 0.606, 7.511], [8.202, 10.424, 12.048], [7.866, 4.524, 5.792], [0.843, 1.879, 12.174], [9.377, 0.523, 6.346], [7.292, 7.122, 5.784], [1.704, 3.716, 5.897], [3.676, 7.601, 5.044], [1.979, 0.696, 5.916], [2.716, 1.387, 10.501], [6.188, 6.833, 12.16], [3.804, 6.419, 7.224], [4.608, 0.813, 8.857], [4.446, 3.599, 12.139], [4.918, 2.622, 10.913], [8.884, 2.026, 5.893], [8.414, 7.812, 8.761], [9.402, 3.874, 7.803], [4.685, 5.792, 8.415], [0.396, 0.261, 5.768], [1.611, 3.671, 10.294], [0.235, 4.404, 12.407], [2.661, 4.949, 5.334], [9.754, 5.168, 8.708], [0.123, 4.007, 5.535], [8.179, 3.638, 12.473], [7.182, 2.611, 13.303], [4.392, 5.167, 11.779], [7.77, 7.399, 10.173], [7.172, 8.71, 6.216], [9.206, 4.746, 11.837], [2.891, 3.375, 12.614], [8.358, 9.813, 5.847], [4.127, 9.036, 5.723], [3.829, 6.07, 5.641], [2.122, 2.226, 5.34], [4.838, 6.637, 11.299], [4.323, 1.209, 10.413], [5.762, 9.239, 5.55], [9.667, 8.785, 9.041], [0.962, 3.498, 16.394], [7.396, 3.306, 18.644], [3.91, 1.795, 20.021], [3.865, 9.464, 22.422], [0.363, 5.583, 23.902], [2.112, 1.628, 23.525], [3.911, 8.505, 18.665], [7.36, 4.22, 22.432], [5.606, 5.907, 19.805], [2.113, 6.88, 23.53], [9.103, 5.63, 21.95], [7.365, 8.028, 23.956], [9.1, 0.38, 21.938], [0.362, 8.026, 23.952], [3.809, 9.767, 20.276], [0.362, 4.217, 22.427], [7.348, 7.032, 19.937], [7.651, 7.078, 15.151], [7.386, 1.826, 20.037], [5.615, 8.35, 22.141], [5.534, 7.324, 18.168], [2.112, 5.629, 21.946], [0.294, 7.056, 20.073], [0.273, 8.532, 18.618], [7.36, 2.775, 23.954], [7.362, 9.466, 22.422], [9.109, 3.104, 22.138], [9.101, 5.934, 19.793], [9.112, 8.35, 22.138], [0.361, 9.465, 22.423], [7.357, 0.333, 23.896], [0.329, 4.529, 20.251], [7.362, 8.565, 18.501], [0.395, 9.789, 20.242], [9.108, 1.629, 23.524], [5.611, 3.103, 22.14], [2.107, 0.743, 19.851], [5.614, 5.632, 21.948], [3.943, 4.504, 20.243], [3.403, 8.989, 16.507], [0.43, 3.357, 18.532], [9.072, 4.595, 18.261], [3.864, 0.33, 23.895], [2.114, 3.1, 22.135], [0.363, 2.773, 23.947], [9.122, 0.701, 19.808], [5.61, 0.38, 21.936], [3.863, 8.025, 23.952], [7.353, 4.495, 20.272], [2.113, 8.35, 22.138], [9.137, 7.368, 18.154], [5.614, 6.879, 23.534], [9.096, 2.114, 18.102], [3.826, 3.291, 18.534], [5.61, 1.626, 23.525], [9.119, 9.88, 18.294], [2.108, 2.132, 18.368], [0.354, 0.332, 23.894], [5.625, 0.708, 19.856], [5.679, 2.094, 18.144], [2.103, 5.998, 19.879], [7.355, 9.763, 20.227], [2.137, 4.668, 18.416], [0.312, 1.829, 20.008], [7.359, 5.583, 23.912], [9.111, 6.88, 23.534], [3.859, 2.772, 23.954], [3.863, 4.217, 22.429], [2.11, 0.378, 21.942], [2.15, 9.99, 18.199], [3.862, 5.582, 23.904], [3.912, 7.038, 20.112], [9.628, 9.14, 13.773], [5.093, 5.933, 15.707], [2.374, 5.25, 15.475], [3.478, 3.404, 16.476], [2.146, 9.308, 16.922], [2.1, 9.882, 12.003], [5.426, 0.606, 15.943], [2.262, 4.06, 16.11], [7.078, 9.0, 16.471], [10.467, 8.178, 13.619], [0.89, 8.95, 16.546], [7.795, 8.36, 15.468], [9.895, 1.228, 15.661], [5.71, 4.607, 18.197], [10.486, 6.368, 15.397], [5.551, 9.879, 18.355], [7.528, 2.351, 14.843], [2.107, 7.465, 18.41]]}, "structure_after_r2SCAN": {"cell_angstrom": [10.5, 10.5, 29.0], "elements": "O O Si O O O O Si O O O Si O O O Si O Si Si O O O O O O O Si O Si Si O O O Si O O Si O Si O Si O O O O Si O O Si O Si O O O O Si O O Si O O Si Si O O Si Si O Si Si O O O Hf O Hf O Hf Hf Hf Hf Hf O O O O O Hf O O O O O O O Hf O Hf O Hf O Hf O O Hf O Hf O Hf O O O Hf O O O O Hf O O O O O Hf O Hf Hf O O O Hf O Hf O O O O Hf O Hf O O O O B Ra O O B O Ra B O O O B Ra O Ra O O O", "tags": "011101100111100111110100110110010101000001100110000011000111101100001101111222121222221211121211222122211122121111222122121211211211111122222121111111111111111111", "positions_angstrom": [[8.967, 6.445, 8.086], [9.678, 10.505, 12.695], [1.457, 3.47, 11.882], [5.043, 6.753, 9.665], [9.405, 0.626, 7.973], [9.194, 9.505, 14.74], [9.266, 4.835, 10.209], [9.169, 3.607, 6.218], [5.308, 5.463, 5.259], [5.663, 3.305, 13.176], [7.674, 9.013, 12.283], [7.692, 7.463, 11.801], [3.799, 7.866, 11.693], [7.286, 8.563, 7.85], [1.901, 3.538, 7.5], [1.434, 0.739, 11.249], [8.355, 0.199, 10.361], [2.037, 4.371, 8.884], [9.592, 10.369, 9.366], [2.982, 9.354, 9.608], [4.008, 9.13, 7.339], [3.628, 4.704, 9.019], [6.119, 5.39, 7.691], [0.86, 5.498, 8.76], [4.614, 10.442, 11.349], [7.258, 1.228, 12.496], [3.455, 10.267, 8.335], [8.748, 6.323, 12.329], [3.38, 9.341, 11.193], [6.698, 5.622, 6.14], [3.082, 10.198, 5.177], [0.434, 0.34, 10.079], [2.336, 0.606, 7.511], [8.221, 10.524, 11.97], [7.866, 4.524, 5.792], [0.882, 1.966, 12.172], [9.377, 0.523, 6.346], [7.292, 7.122, 5.784], [1.704, 3.716, 5.897], [3.676, 7.601, 5.044], [1.979, 0.696, 5.916], [2.697, 1.418, 10.464], [6.195, 6.943, 12.15], [3.804, 6.419, 7.224], [4.608, 0.813, 8.857], [4.481, 3.668, 12.101], [4.897, 2.678, 10.86], [8.884, 2.026, 5.893], [8.414, 7.812, 8.761], [9.402, 3.874, 7.803], [4.685, 5.792, 8.415], [0.396, 0.261, 5.768], [1.635, 3.706, 10.297], [0.27, 4.497, 12.394], [2.661, 4.949, 5.334], [9.754, 5.168, 8.708], [0.123, 4.007, 5.535], [8.199, 3.734, 12.318], [7.254, 2.735, 13.192], [4.431, 5.223, 11.71], [7.779, 7.46, 10.189], [7.172, 8.71, 6.216], [9.254, 4.858, 11.819], [2.935, 3.442, 12.606], [8.358, 9.813, 5.847], [4.127, 9.036, 5.723], [3.829, 6.07, 5.641], [2.122, 2.226, 5.34], [4.864, 6.705, 11.275], [4.304, 1.257, 10.399], [5.762, 9.239, 5.55], [9.675, 8.789, 9.018], [1.258, 4.15, 16.183], [7.71, 4.082, 18.396], [4.242, 2.587, 19.784], [4.193, 10.294, 22.162], [0.692, 6.413, 23.642], [2.44, 2.457, 23.266], [4.238, 9.279, 18.446], [7.689, 5.05, 22.172], [5.932, 6.697, 19.543], [2.442, 7.71, 23.27], [9.432, 6.46, 21.691], [7.694, 8.858, 23.697], [9.429, 1.209, 21.679], [0.691, 8.855, 23.693], [4.126, 10.567, 20.031], [0.691, 5.047, 22.168], [7.677, 7.832, 19.679], [7.723, 7.602, 14.991], [7.71, 2.639, 19.812], [5.944, 9.179, 21.882], [5.85, 8.099, 17.948], [2.44, 6.459, 21.687], [0.607, 7.844, 19.823], [0.588, 9.296, 18.367], [7.689, 3.605, 23.695], [7.691, 10.296, 22.163], [9.438, 3.933, 21.879], [9.422, 6.715, 19.521], [9.44, 9.18, 21.879], [0.69, 10.295, 22.164], [7.686, 1.163, 23.637], [0.656, 5.32, 19.983], [7.66, 9.336, 18.231], [0.732, 10.572, 19.973], [9.437, 2.459, 23.265], [5.939, 3.933, 21.881], [2.44, 1.507, 19.595], [5.942, 6.462, 21.689], [4.249, 5.308, 19.994], [3.729, 9.629, 16.262], [0.747, 4.091, 18.265], [9.394, 5.378, 17.984], [4.193, 1.16, 23.636], [2.443, 3.93, 21.876], [0.691, 3.603, 23.688], [9.438, 1.498, 19.544], [5.938, 1.21, 21.677], [4.192, 8.854, 23.693], [7.684, 5.303, 20.008], [2.441, 9.18, 21.878], [9.459, 8.138, 17.896], [5.943, 7.709, 23.275], [9.406, 2.879, 17.885], [4.158, 4.064, 18.293], [5.939, 2.456, 23.266], [9.462, 10.664, 18.02], [2.443, 2.893, 18.154], [0.683, 1.162, 23.635], [5.961, 1.509, 19.586], [6.002, 2.865, 17.92], [2.42, 6.761, 19.615], [7.694, 10.576, 19.955], [2.463, 5.438, 18.148], [0.64, 2.601, 19.765], [7.688, 6.413, 23.653], [9.44, 7.71, 23.275], [4.188, 3.602, 23.695], [4.191, 5.046, 22.17], [2.438, 1.207, 21.683], [2.524, 10.749, 17.914], [4.191, 6.412, 23.644], [4.23, 7.83, 19.88], [9.873, 9.311, 13.514], [5.152, 6.756, 15.546], [2.622, 5.807, 15.086], [3.778, 4.081, 16.236], [2.485, 9.997, 16.674], [2.109, 9.963, 12.008], [5.448, 1.348, 15.74], [2.546, 4.684, 15.818], [7.408, 9.679, 16.201], [10.587, 8.297, 13.182], [1.223, 9.696, 16.285], [8.055, 8.85, 15.292], [10.058, 1.531, 15.551], [6.005, 5.38, 17.962], [10.646, 6.811, 15.323], [5.867, 10.647, 18.113], [7.686, 2.594, 14.707], [2.425, 8.233, 18.177]]}, "run_times": ["melt and quench of 2 cells with the learned potential PET-MAD, 64 runs (162 atoms): 3,363 to 5,382 s each on 4 vCPUs (AMD EPYC).", "r²SCAN relaxation, 128 runs (162 atoms): 277 to 1,927 s each on 16 vCPUs (AMD EPYC, Intel Xeon).", "HSE06 single point, 4 runs (162 atoms): 402 to 919 s each on 16 vCPUs (AMD EPYC, Intel Xeon)."]}